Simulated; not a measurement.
{"series": "Ru(CH2CHCHCH2)(PhEt)* + O* → Ru(CH2CHCHCH)(PhEt)* + OH* (PhEt is ethylbenzene, C8H10) on Ru(0001)", "what_changes": "the layer that covers the face", "about": "These values are gathered from the members' own records, and the series may have further members that aren't given here. A pair of members is compared in the methods that have both. The methods disagree on it if two put it in opposite orders, each by more than any stated margin, and it's otherwise too close to tell if one is within that margin. Signs are counted likewise. A percentage is null where the mean size is within the margin. Agreement between methods doesn't show that they're right.", "quantities": [{"quantity": "the top above the reactants, in eV", "methods_and_checks": ["Plane-wave PAW DFT. rev-vdW-DF2 made the structures and vibrations, from starts that learned potentials proposed, and r²SCAN+rVV10, optB88-vdW and RPBE are single points on those structures. optB88-vdW is close kin to rev-vdW-DF2, so their agreement shows little. RPBE has no dispersion, so it binds large fragments too weakly, to the slab and to each other. A star marks what is adsorbed. Energies are electronic, with no zero-point energy unless they say so. PET-MAD ran with D3 dispersion. A covered cell keeps its whole layer, and no barrier to getting through that is counted. Against 15 barriers of small molecules on Ru, Rh, Ir and NiAl, derived from measurements (three are those of functionals that match molecular beams, one of them RPBE), the mean absolute error was 0.41 eV (46% of the mean size) in rev-vdW-DF2, 0.50 (55%) in r²SCAN+rVV10, 0.35 (39%) in optB88-vdW and 0.16 (18%) in RPBE. On average rev-vdW-DF2 put the 7 from the gas 0.56 eV (77%) too low, the 5 splittings on the surface 0.29 eV (31%) too low and the 3 recombinations 0.28 eV (22%) too high. In rev-vdW-DF2, 29 differences between them of over 0.2 eV (0.87 on average) were 58% off, and 86% had the right sign. So rev-vdW-DF2 missed our pass mark (0.2 eV and 25%, with differences under 50% off and 85% right in sign). RPBE met it. Trends between faces are barely tested. No measured case had a halogen, a precursor or a large ligand, or was on Mo or a silicide. That check is of clean faces. Among spectators only two values were checked, water's binding among O on Ru and CO's barrier to burning among O on Rh (with 0.44 of a layer, against the measured 0.5), and the mean absolute error was 0.18 eV (20% of the mean size) in rev-vdW-DF2, 0.33 (37%) in r²SCAN+rVV10, 0.18 (21%) in optB88-vdW and 0.27 (30%) in RPBE. These are too few for a pass."], "members": [{"member": "none", "rev-vdW-DF2": 1.69, "r²SCAN+rVV10": 1.74, "optB88-vdW": 1.86, "RPBE": 2.22}, {"member": "O*, 8 in the cell, or 5.0 a nm²", "note": "Its own record lists doubts.", "rev-vdW-DF2": 1.47, "r²SCAN+rVV10": 1.64, "optB88-vdW": 1.44, "RPBE": 1.34}, {"member": "O*, 12 in the cell, or 7.5 a nm²", "note": "Its own record lists doubts.", "rev-vdW-DF2": 1.89, "r²SCAN+rVV10": 1.85, "optB88-vdW": 1.84, "RPBE": 2.12}], "agreement": {"margin": 0.05, "all methods but RPBE": {"on_each_member's_sign": {"agree": 3, "disagree": 0}, "on_each_pair's_order": {"agree": 2, "disagree": 0, "too_close_to_tell": 1}}, "all methods": {"on_each_member's_sign": {"agree": 3, "disagree": 0}, "on_each_pair's_order": {"agree": 2, "disagree": 1}}, "r²SCAN+rVV10 against rev-vdW-DF2": {"on_each_member's_sign": {"agree": 3, "disagree": 0}, "on_each_pair's_order": {"agree": 3, "disagree": 0}, "mean_difference": 0.06, "mean_absolute_difference_as_percent_of_the_mean_size": 5.1, "mean_absolute_difference_in_changes_between_members_as_percent_of_their_mean_size": 50.0}, "optB88-vdW against rev-vdW-DF2": {"on_each_member's_sign": {"agree": 3, "disagree": 0}, "on_each_pair's_order": {"agree": 2, "disagree": 0, "too_close_to_tell": 1}, "mean_difference": 0.03, "mean_absolute_difference_as_percent_of_the_mean_size": 5.0, "mean_absolute_difference_in_changes_between_members_as_percent_of_their_mean_size": 52.4}, "RPBE against rev-vdW-DF2": {"on_each_member's_sign": {"agree": 3, "disagree": 0}, "on_each_pair's_order": {"agree": 2, "disagree": 1}, "mean_difference": 0.21, "mean_absolute_difference_as_percent_of_the_mean_size": 17.6, "mean_absolute_difference_in_changes_between_members_as_percent_of_their_mean_size": 157.1}}}]}